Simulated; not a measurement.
{"series": "Loss of AsH3 from Al(AsH3)Z3 as a neutral molecule, in the gas", "what_changes": "the ligand Z, which stays", "about": "These values are gathered from the members' own records, and the series may have further members that aren't given here. A pair of members is compared in the methods that have both. The methods disagree on it if two put it in opposite orders, each by more than any stated margin, and it's otherwise too close to tell if one is within that margin. Signs are counted likewise. A percentage is null where the mean size is within the margin. Agreement between methods doesn't show that they're right.", "quantities": [{"quantity": "the reaction's enthalpy at 298 K, in kJ/mol", "methods_and_checks": ["Single points, in Gaussian bases, on PBE0-D3(BJ) structures, with shared vibrational and spin–orbit terms. CCSD(T) is in a triple-zeta basis, with MP2's correction to quadruple zeta. A member may never have been made. The check that follows covers only the members that are marked as within it. On 25 measured binding enthalpies of neutral ligands (mostly CO on transition metals, and amines and ethers on group 13), ωB97M-V is off by a mean of 13 kJ/mol (12%), and misses the marks that were set beforehand."], "members": [{"member": "AlH3(AsH3) (Z = H)", "note": "It's within the check.", "ωB97M-V": 43.1, "PBE0-D3(BJ)": 53.9, "r²SCAN-D4": 51.0, "ωB97M(2)": 43.8, "CCSD(T)": 42.9}, {"member": "AlMe3(AsH3) (Z = Me)", "note": "It's within the check.", "ωB97M-V": 29.3, "PBE0-D3(BJ)": 36.6, "r²SCAN-D4": 32.5, "ωB97M(2)": 30.4, "CCSD(T)": 31.1}, {"member": "AlEt3(AsH3) (Z = Et)", "note": "It's within the check.", "ωB97M-V": 35.3, "PBE0-D3(BJ)": 41.8, "r²SCAN-D4": 36.3, "ωB97M(2)": 35.5, "CCSD(T)": 36.6}, {"member": "AlF3(AsH3) (Z = F)", "note": "It's within the check.", "ωB97M-V": 65.2, "PBE0-D3(BJ)": 72.0, "r²SCAN-D4": 69.5, "ωB97M(2)": 66.9, "CCSD(T)": 63.4}, {"member": "AlCl3(AsH3) (Z = Cl)", "note": "It's within the check.", "ωB97M-V": 58.7, "PBE0-D3(BJ)": 68.6, "r²SCAN-D4": 61.5, "ωB97M(2)": 61.0, "CCSD(T)": 58.1}, {"member": "AlBr3(AsH3) (Z = Br)", "note": "It's within the check.", "ωB97M-V": 57.2, "PBE0-D3(BJ)": 67.4, "r²SCAN-D4": 58.9, "ωB97M(2)": 59.8, "CCSD(T)": 58.0}], "agreement": {"margin": 4.0, "all methods": {"on_each_member's_sign": {"agree": 6, "disagree": 0}, "on_each_pair's_order": {"agree": 12, "disagree": 0, "too_close_to_tell": 3}}, "PBE0-D3(BJ) against ωB97M-V": {"on_each_member's_sign": {"agree": 6, "disagree": 0}, "on_each_pair's_order": {"agree": 13, "disagree": 0, "too_close_to_tell": 2}, "mean_difference": 8.58, "mean_absolute_difference_as_percent_of_the_mean_size": 17.8, "mean_absolute_difference_in_changes_between_members_as_percent_of_their_mean_size": 13.0}, "r²SCAN-D4 against ωB97M-V": {"on_each_member's_sign": {"agree": 6, "disagree": 0}, "on_each_pair's_order": {"agree": 13, "disagree": 0, "too_close_to_tell": 2}, "mean_difference": 3.48, "mean_absolute_difference_as_percent_of_the_mean_size": 7.2, "mean_absolute_difference_in_changes_between_members_as_percent_of_their_mean_size": 16.2}, "ωB97M(2) against ωB97M-V": {"on_each_member's_sign": {"agree": 6, "disagree": 0}, "on_each_pair's_order": {"agree": 14, "disagree": 0, "too_close_to_tell": 1}, "mean_difference": 1.43, "mean_absolute_difference_as_percent_of_the_mean_size": 3.0, "mean_absolute_difference_in_changes_between_members_as_percent_of_their_mean_size": 6.6}, "CCSD(T) against ωB97M-V": {"on_each_member's_sign": {"agree": 6, "disagree": 0}, "on_each_pair's_order": {"agree": 14, "disagree": 0, "too_close_to_tell": 1}, "mean_difference": 0.217, "mean_absolute_difference_as_percent_of_the_mean_size": 2.3, "mean_absolute_difference_in_changes_between_members_as_percent_of_their_mean_size": 9.4}}}, {"quantity": "the length of the bond that breaks, in Å", "methods_and_checks": ["Relaxed in PBE0-D3(BJ), in the DFT code. On 33 measured gas-phase bond lengths, PBE0-D3(BJ) is off by a mean of 0.009 Å (0.5%), and passes the marks that were set beforehand."], "members": [{"member": "AlH3(AsH3) (Z = H)", "PBE0-D3(BJ)": 2.627}, {"member": "AlMe3(AsH3) (Z = Me)", "PBE0-D3(BJ)": 2.713}, {"member": "AlEt3(AsH3) (Z = Et)", "PBE0-D3(BJ)": 2.714}, {"member": "AlF3(AsH3) (Z = F)", "PBE0-D3(BJ)": 2.586}, {"member": "AlCl3(AsH3) (Z = Cl)", "PBE0-D3(BJ)": 2.577}, {"member": "AlBr3(AsH3) (Z = Br)", "PBE0-D3(BJ)": 2.572}]}]}